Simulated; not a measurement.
{"material": "amorphous Ta₅₄Nb₂₇Ge₁₉ oxide", "family": "optical oxide films and glasses", "design": {"base": "Ta", "second": "Nb", "second_percent": 27, "third": "Ge", "third_percent": 19, "fourth": null, "fourth_percent": 0}, "nominal_atomic_percent": {"Ge": 5.58, "Nb": 7.93, "O": 70.63, "Ta": 15.86}, "method": "One cell of this glass, which learned potentials quenched from the melt and DFT then relaxed. One cell's values scatter about the glass's. Springs kept the hot anions from pairing. So fast a quench leaves more disorder than a real glass has, and the composition may really crystallise or unmix. VASP then calculated the cells in r²SCAN+rVV10 at one k-point, without spin. A cell counts as relaxed if no force is over 0.15 eV/Å. A learned potential proposes how the ions follow a strain or a field, and directions in which it slides are pinned. That can leave one cell's modulus a fifth too high. The moduli are Voigt's averages, an upper bound. Neighbours are counted within 1.32 times the cation's usual distance to its three nearest anions, and their means are over the cations. The mean bond length averages each kind of bond's median. The formation energy is from the elements' crystals and molecules, whose runs had their own cutoff and k-meshes, with no correction. The electrons' responses are plain r²SCAN's. The spectrum is of independent electrons on a finer mesh, with the empty bands raised by HSE06's shift. Tauc's line is fitted where α is 30,000 to 200,000 per cm, and no gap is given where it ends well below the cells' lowest transitions. The index is at 633 nm, from ε∞ in a finite field, with that spectrum's dispersion.", "check_against_measurements": {"summary": "Against measurements on dense films and bulk glasses of oxides and oxynitrides, this method's mean error, and its root-mean-square error in a change, were: density 1% low and 5% (45 cases); Young's modulus 18% low and 21% (29 cases); index 1% high and 3% (34 cases); dielectric constant κ 3% low and 37% (76 cases); Tauc gap 13% low and 23% (31 cases, and 1 with no value). Over amorphous materials of all sorts, they were 1% high and 2% for 50 bond lengths, and 1% high and 13% for 53 coordination numbers. No formation energy or thermal conductivity was compared.", "properties": {"density": {"bar": "met", "least_change_taken_as_resolved": "12%"}, "Young's modulus": {"bar": "missed, with an error in a change of 21% (23% among films), against a bar of 11% and 64% for predicting no change", "least_change_taken_as_resolved": "26%"}, "refractive index": {"bar": "missed, with an error in a change of 4.1% among films, against a bar of 3.5% and 19% for predicting no change", "least_change_taken_as_resolved": "7%"}, "dielectric constant κ": {"bar": "missed, with an error in a change of 37% (45% among films), against a bar of 15% and 90% for predicting no change", "least_change_taken_as_resolved": "57%"}, "Tauc gap": {"bar": "missed, with an error in a change of 23%, against a bar of 9% and 39% for predicting no change", "least_change_taken_as_resolved": "26%"}, "mean bond length": {"bar": "missed, with an error in a change of 2.7% among films, against a bar of 2% and 22% for predicting no change", "least_change_taken_as_resolved": "4%"}, "mean coordination number": {"bar": "missed, with an error in a change of 13% (15% among films), against a bar of 10% and 69% for predicting no change", "least_change_taken_as_resolved": "17%"}}}, "atoms_in_the_cell": {"Ge": 6, "Nb": 8, "O": 72, "Ta": 16}, "density_g_per_cm3": 5.711, "youngs_modulus_gpa": 57.485, "mean_coordination": 5.133, "mean_bond_length_angstrom": 1.906, "formation_energy_ev_per_atom": -2.728, "static_dielectric_constant": 17.141, "refractive_index": 2.023, "tauc_gap_ev": 4.427, "bulk_modulus_gpa": 40.815, "shear_modulus_gpa": 22.717, "electronic_dielectric_constant": 3.919, "hse06_gap_between_levels_at_gamma_ev": 4.185, "failures": [], "structure_from_the_learned_potential": {"cubic_cell_side_angstrom": 11.594, "positions_angstrom": {"Ge": [[5.423, 5.865, 8.945], [4.054, 2.319, 0.877], [1.282, 8.054, 0.946], [3.374, 10.068, 5.952], [10.052, 10.08, 7.152], [3.194, 7.806, 7.932]], "Nb": [[1.22, 4.053, 8.536], [10.222, 1.247, 2.845], [7.754, 3.887, 3.286], [11.268, 1.471, 6.391], [4.479, 10.804, 9.032], [9.549, 7.921, 0.398], [4.282, 3.117, 4.156], [10.316, 6.248, 3.135]], "O": [[9.571, 3.637, 10.549], [7.08, 6.242, 8.921], [2.976, 1.527, 11.412], [11.503, 4.802, 2.633], [6.771, 5.259, 2.286], [4.809, 7.574, 3.87], [1.788, 5.318, 7.101], [4.276, 4.861, 3.582], [4.422, 3.224, 6.016], [1.409, 9.671, 0.388], [2.903, 8.417, 6.322], [0.284, 3.339, 6.683], [5.257, 1.158, 1.439], [9.31, 6.321, 1.415], [5.282, 4.096, 8.835], [1.889, 3.597, 4.253], [2.253, 11.584, 1.976], [0.452, 0.564, 11.011], [8.273, 0.343, 2.862], [2.362, 5.093, 1.65], [4.869, 6.206, 10.602], [4.48, 6.498, 1.344], [2.332, 4.65, 10.07], [7.505, 0.257, 11.531], [4.466, 3.902, 0.306], [8.689, 10.568, 8.098], [11.53, 5.551, 8.918], [10.709, 10.998, 3.157], [2.726, 2.935, 8.084], [11.294, 11.316, 7.252], [6.752, 7.747, 6.093], [4.146, 6.341, 7.864], [10.595, 8.508, 7.805], [10.288, 1.401, 4.891], [7.861, 3.57, 5.238], [1.615, 7.77, 8.721], [6.485, 2.094, 7.363], [2.383, 10.453, 4.561], [6.037, 2.84, 3.637], [10.188, 8.03, 3.848], [6.323, 10.69, 9.442], [9.302, 9.235, 1.654], [2.087, 6.985, 11.392], [9.511, 0.788, 10.008], [0.169, 2.679, 9.283], [7.527, 2.858, 1.487], [7.351, 7.539, 0.447], [2.201, 6.217, 4.499], [0.488, 3.094, 0.515], [11.328, 7.498, 1.537], [11.129, 5.741, 4.973], [9.523, 9.999, 5.495], [0.546, 1.756, 2.902], [3.433, 11.077, 7.362], [9.38, 2.976, 3.128], [1.253, 1.085, 5.425], [4.605, 1.159, 8.952], [3.084, 2.634, 2.344], [8.513, 4.301, 8.085], [10.023, 1.467, 1.005], [8.801, 9.393, 10.662], [5.057, 10.078, 5.425], [11.198, 8.245, 10.78], [7.194, 4.842, 11.138], [3.37, 10.741, 10.488], [9.507, 6.647, 10.113], [4.291, 8.912, 8.703], [3.795, 1.175, 4.292], [7.483, 9.328, 3.688], [2.326, 7.908, 2.355], [8.773, 5.493, 3.771], [9.463, 1.784, 7.281]], "Ta": [[11.403, 7.423, 9.126], [1.993, 11.448, 0.101], [6.092, 8.646, 4.767], [3.424, 6.57, 3.102], [3.22, 5.465, 11.5], [7.154, 1.09, 1.514], [9.379, 9.684, 3.613], [4.587, 2.682, 7.88], [8.073, 2.913, 6.944], [1.114, 4.906, 5.409], [1.196, 3.551, 2.136], [6.304, 6.087, 0.688], [8.513, 5.107, 9.827], [10.675, 2.053, 10.805], [8.202, 10.906, 9.905], [2.143, 0.58, 3.803]]}}, "structure_relaxed_by_dft": {"cubic_cell_side_angstrom": 11.496, "positions_angstrom": {"Ge": [[5.405, 5.831, 8.771], [4.021, 2.316, 0.779], [1.191, 8.022, 0.902], [3.31, 10.03, 5.952], [9.926, 10.026, 7.113], [3.103, 7.705, 7.831]], "Nb": [[1.203, 4.022, 8.398], [10.177, 1.211, 2.844], [7.706, 3.807, 3.215], [11.219, 1.458, 6.377], [4.431, 10.694, 9.006], [9.487, 7.77, 0.469], [4.27, 3.116, 4.106], [10.215, 6.243, 3.287]], "O": [[9.547, 3.675, 10.46], [7.059, 6.228, 8.761], [2.854, 1.609, 11.242], [0.03, 4.742, 2.947], [6.721, 5.149, 2.202], [4.747, 7.585, 3.866], [1.796, 5.303, 6.959], [4.31, 4.86, 3.549], [4.512, 3.192, 5.949], [1.219, 9.686, 0.45], [2.756, 8.387, 6.263], [0.255, 3.363, 6.553], [5.152, 1.078, 1.284], [9.278, 6.162, 1.434], [5.243, 4.053, 8.714], [2.04, 3.523, 4.266], [2.314, 0.039, 1.93], [0.441, 0.591, 10.777], [8.262, 0.3, 2.963], [2.343, 5.113, 1.6], [4.839, 6.194, 10.428], [4.475, 6.463, 1.289], [2.268, 4.656, 9.922], [7.485, 0.098, 0.135], [4.457, 3.913, 0.238], [8.566, 10.509, 8.066], [11.329, 5.47, 8.725], [10.692, 10.883, 3.138], [2.687, 2.887, 7.922], [11.239, 11.188, 7.224], [6.788, 7.645, 6.049], [4.132, 6.29, 7.677], [10.458, 8.452, 7.766], [10.253, 1.433, 4.855], [7.739, 3.413, 5.146], [1.554, 7.631, 8.659], [6.403, 1.896, 7.332], [2.386, 10.358, 4.496], [6.007, 2.679, 3.429], [9.89, 7.995, 3.9], [6.251, 10.552, 9.458], [9.201, 9.14, 1.667], [2.14, 7.026, 11.272], [9.332, 0.864, 9.956], [0.13, 2.646, 9.099], [7.527, 2.742, 1.38], [7.335, 7.443, 0.419], [2.165, 6.183, 4.391], [0.446, 3.152, 0.544], [11.243, 7.425, 1.717], [10.989, 5.857, 5.094], [9.361, 10.023, 5.462], [0.591, 1.761, 2.886], [3.352, 11.071, 7.356], [9.361, 2.991, 3.037], [1.28, 1.074, 5.409], [4.539, 1.148, 9.016], [3.105, 2.65, 2.281], [8.385, 4.158, 7.993], [10.039, 1.408, 1.002], [8.871, 9.3, 10.579], [5.029, 10.005, 5.563], [11.227, 7.985, 10.842], [7.118, 4.744, 10.942], [3.346, 10.588, 10.492], [9.416, 6.649, 10.002], [4.199, 8.824, 8.61], [3.826, 1.149, 4.253], [7.295, 9.365, 3.62], [2.344, 7.914, 2.262], [8.656, 5.428, 3.807], [9.368, 1.65, 7.195]], "Ta": [[11.229, 7.322, 9.061], [1.954, 11.38, 0.07], [6.041, 8.602, 4.803], [3.413, 6.578, 3.027], [3.197, 5.475, 11.348], [7.027, 1.03, 1.626], [9.196, 9.721, 3.575], [4.558, 2.597, 7.82], [7.962, 2.756, 6.858], [1.081, 4.881, 5.292], [1.234, 3.552, 2.152], [6.261, 5.996, 0.615], [8.462, 5.065, 9.677], [10.594, 2.052, 10.712], [8.134, 10.794, 9.903], [2.162, 0.591, 3.757]]}}, "run_times": ["melt and quench on the learned potential PET-MAD-S 1.6 (with VASP's single points, to correct its pressure), 6 runs (99 to 102 atoms): 5,287 to 7,242 s each on 4 vCPUs (AMD EPYC, Intel Xeon).", "r²SCAN+rVV10 relaxation in VASP, 6 runs (99 to 102 atoms): 1,260 to 2,923 s each on 16 vCPUs (AMD EPYC, Intel Xeon).", "r²SCAN response to a field in VASP, 4 runs (99 to 102 atoms): 1,700 to 4,323 s each on 16 vCPUs (AMD EPYC, Intel Xeon).", "r²SCAN+rVV10 force constants in VASP, 4 runs (99 to 102 atoms): 897 to 1,540 s each on 16 vCPUs (AMD EPYC, Intel Xeon).", "r²SCAN+rVV10 elastic constants in VASP, 6 runs (99 to 102 atoms): 1,774 to 3,411 s each on 16 vCPUs (AMD EPYC, Intel Xeon).", "HSE06 levels in VASP, 4 runs (99 to 102 atoms): 260 to 507 s each on 16 vCPUs (AMD EPYC, Intel Xeon).", "r²SCAN optical spectrum in VASP, 4 runs (99 to 102 atoms): 725 to 919 s each on 16 vCPUs (AMD EPYC, Intel Xeon)."]}